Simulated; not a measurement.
{"formula": "Ta2PtS5", "space_group": "Cmcm", "property": "relaxed structure and formation energy", "method": {"name": "r²SCAN+rVV10", "program": "dft", "known_error": "On layered crystals in our tests, it missed measured formation enthalpies by 0.08 eV per atom and volumes by 1.9% on average. Its competing phases and elements may have used any of our builds. Put on one zero, their energies agreed within 0.13 meV per atom in nine of ten, but about one magnetic run in fifty ended in another state."}, "notes": ["A learned potential took the relaxation's first steps, and DFT finished it. No distortion of lower symmetry was looked for, except any that an order of spins or orbitals brings, so the crystal may be unstable against one.", "The values with spin–orbit coupling rest on a further run, with no atom moved. All the others leave it out.", "The hull is built from a list of measured and predicted phases of these elements, in the same method. Most of those were relaxed by a learned potential and then loosely by DFT, which in a few left the potential's cell as it was.", "In our tests the cohesive energies of 22 transition metals missed by 0.4 eV per atom on average, and a compound carries its elements' errors in proportion.", "A label such as S1 counts that element's sites, in the structure's order.", "The formation energy is relative to fcc Pt, bcc Ta and orthorhombic S₈.", "Our list of phases has no other structure of this formula, so none was compared."], "caution": "Some of these results are doubtful; see the notes after them.", "values": {"formation_energy_eV_per_atom": -0.944, "energy_above_hull_meV_per_atom": 104, "cohesive_energy_eV_per_atom": 5.72, "band_gap_eV": 0.0, "states_at_fermi_level_per_eV_per_atom": 0.1, "unenhanced_sommerfeld_coefficient_mJ_per_K2_per_mol_of_atoms": 0.25, "density_g_per_cm3": 7.23, "volume_Å3_per_atom": 20.59, "magnetic_order": "none", "formation_energy_with_spin_orbit_eV_per_atom": -0.935, "band_gap_with_spin_orbit_eV": 0.0, "states_at_fermi_level_with_spin_orbit_per_eV_per_atom": 0.1, "dimensions_of_bonding": 2, "is_polar": false, "nearest_neighbours_Å": {"Pt–S": 2.37, "Ta–S": 2.46}, "neighbours": {"Pt": "4 S (2 at 2.37 and 2 at 2.42 Å) and 4 Ta at 2.80 Å [PtS₄ tetrahedron, angles 92 to 113°]", "Ta": "6 S at 2.46 to 2.55 Å and 2 Pt at 2.80 Å [TaS₆ octahedron, angles 81 to 107°]", "S1": "2 Pt at 2.42 Å and 2 Ta at 2.52 Å", "S2": "1 Pt at 2.37 Å and 2 Ta at 2.46 Å", "S3": "3 Ta (2 at 2.50 and 1 at 2.55 Å)"}, "shortest_distances_of_other_pairs_Å": {"Pt–Pt": 3.47, "Ta–Ta": 3.47}, "lowest_mixture_of_other_formulas": [{"formula": "Ta2Pt3S8", "space_group": "Pbam", "share_of_atoms": 0.506, "formation_energy_eV_per_atom": -0.865, "structure_is_from": "the Materials Project"}, {"formula": "Ta27S50", "space_group": "P1", "share_of_atoms": 0.483, "formation_energy_eV_per_atom": -1.245, "structure_is_from": "the Materials Project"}, {"formula": "TaPt3", "space_group": "P2_1/m", "share_of_atoms": 0.011, "formation_energy_eV_per_atom": -0.774, "structure_is_from": "the Materials Project"}], "energy_above_that_mixture_meV_per_atom": 104}, "structure": {"cell": {"a": 3.474, "b": 12.43, "c": 15.26}, "sites": [["Pt", "4c", 0, 0.182, 0.25], ["Ta", "8f", 0, 0.2865, 0.6081], ["S", "4c", 0, 0.8171, 0.25], ["S", "8f", 0, 0.0744, 0.1218], ["S", "8f", 0, 0.3414, 0.0528]], "relaxed_in": "r²SCAN+rVV10", "before_relaxation": {"source": "a guess, made by putting other elements into another crystal's structure, and relaxing or resizing it with learned potentials", "space_group": "Cmcm", "cell": {"a": 3.495, "b": 13.89, "c": 15.299}, "sites": [["Pt", "4c", 0, 0.1725, 0.25], ["Ta", "8f", 0, 0.2889, 0.6087], ["S", "4c", 0, 0.799, 0.25], ["S", "8f", 0, 0.0877, 0.1163], ["S", "8f", 0, 0.3276, 0.0554]]}}, "notes_on_the_results": {"notes": ["The states at the Fermi level are averaged over about 0.1 eV. Its bands overlap so little that this average may be what gives it most of them, so they and the Sommerfeld coefficient are only rough.", "Through its 4 S, Pt shares edges with 4 Ta, and corners with 2 Pt (Pt–S–Pt 92°). Through its 6 S, Ta shares edges with 2 Pt and 4 Ta, and a corner with 1 Ta (Ta–S–Ta 119°).", "The strongest bonds, judged by their lengths, form layers, and the shortest contact between those is S–S at 3.54 Å.", "No lower state came from starting with parallel spins.", "Any gap is under 0.05 eV, as the valence and conduction bands touch or nearly do.", "With spin–orbit coupling any gap is at most 0.02 eV.", "Its bands, in r²SCAN+rVV10, touch or overlap only slightly, and that functional can close a real gap."]}, "run_times": {"relaxation_and_ground_state": ["The learned potential PET-MAD, first guess at the structure, which DFT may not use (16 atoms): 16 s on 4 vCPUs (Intel Xeon).", "r²SCAN+rVV10 single point, 2 runs (16 atoms): 14 s (40 k-points, spin-polarised) and 30 s (120 k-points, light settings) on 4 vCPUs.", "r²SCAN+rVV10 single point, 2 runs (16 atoms, 120 k-points, spin-polarised, light settings): 9 to 17 s each on 16 vCPUs.", "r²SCAN+rVV10 relaxation, 3 runs (16 atoms): from 11 s (225 k-points, 2 steps) to 20 s (225 k-points, 8 steps) on 16 vCPUs (AMD EPYC), summing to 48 s.", "r²SCAN+rVV10 single point with band energies, 4 runs (16 atoms, 160 k-points): from 8 s (bands at 11 k-points) to 33 s (bands at 429 k-points) on 16 vCPUs, summing to 68 s.", "r²SCAN+rVV10 single point with density of states (16 atoms, 54 k-points, 432-point k-mesh for the density of states): 20 s on 16 vCPUs (Intel Xeon).", "r²SCAN+rVV10+SOC single point with density of states (16 atoms, 54 k-points, 432-point k-mesh for the density of states): 2.4 min on 16 vCPUs (AMD EPYC).", "r²SCAN+rVV10+SOC single point with band energies (16 atoms, 54 k-points, bands at 12 k-points): 14 s on 16 vCPUs (AMD EPYC).", "Together these used 89 vCPU-minutes."]}}